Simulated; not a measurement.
{"formula": "Sr2Pd3Ga", "space_group": "P6_3/mmc", "property": "relaxed structure and formation energy", "method": {"name": "r²SCAN", "program": "our DFT code", "known_error": "On alloys and other crystals with few anions or none in our tests, it missed measured formation enthalpies by 0.05 eV per atom and volumes by 1.5% on average. Its competing phases and elements may have used any of our builds. Put on one zero, their energies agreed within 0.13 meV per atom in nine of ten, but about one magnetic run in fifty ended in another state."}, "notes": ["A learned potential took the relaxation's first steps, and DFT finished it. No distortion of lower symmetry was looked for, except any that an order of spins or orbitals brings, so the crystal may be unstable against one.", "The hull is built from a list of measured and predicted phases of these elements, in the same method. Most of those were relaxed by a learned potential and then loosely by DFT, which in a few left the potential's cell as it was.", "In our tests the cohesive energies of 22 transition metals missed by 0.4 eV per atom on average, and a compound carries its elements' errors in proportion.", "The states at the Fermi level are averaged over about 0.1 eV.", "The formation energy is relative to fcc Sr (ferromagnetic in r²SCAN, unlike the real metal; the moments lower that metal by about 8 meV per Sr atom), fcc Pd (ferromagnetic in r²SCAN, unlike the real metal; the moments lower that metal by about 10 meV per Pd atom) and α-Ga.", "Our list of phases has no other structure of this formula, so none was compared."], "structure": {"cell": {"a": 5.755, "c": 8.583}, "sites": [["Sr", "4f", "1/3", "2/3", 0.0626], ["Pd", "6h", 0.8351, 0.6702, 0.25], ["Ga", "2a", 0, 0, 0]], "relaxed_in": "r²SCAN", "before_relaxation": {"source": "a calculated one from the Alexandria database", "space_group": "P6_3/mmc", "cell": {"a": 5.807, "c": 8.639}, "sites": [["Sr", "4f", "1/3", "2/3", 0.0624], ["Pd", "6h", 0.8343, 0.6686, 0.25], ["Ga", "2a", 0, 0, 0]]}}, "values": {"formation_energy_eV_per_atom": -0.662, "energy_above_hull_meV_per_atom": 54, "cohesive_energy_eV_per_atom": 3.78, "band_gap_eV": 0.0, "states_at_fermi_level_per_eV_per_atom": 0.52, "unenhanced_sommerfeld_coefficient_mJ_per_K2_per_mol_of_atoms": 1.22, "density_g_per_cm3": 7.61, "volume_Å3_per_atom": 20.51, "magnetic_order": "none", "dimensions_of_bonding": 3, "is_polar": false, "nearest_neighbours_Å": {"Pd–Ga": 2.7, "Sr–Pd": 3.17}, "neighbours": {"Sr": "9 Pd (3 at 3.17 and 6 at 3.30 Å), 4 Sr (1 at 3.22 and 3 at 3.49 Å) and 3 Ga at 3.37 Å", "Pd": "2 Ga at 2.70 Å, 4 Pd (2 at 2.85 and 2 at 2.91 Å) and 6 Sr (2 at 3.17 and 4 at 3.30 Å) [icosahedron]", "Ga": "6 Pd at 2.70 Å and 6 Sr at 3.37 Å [icosahedron]"}, "lowest_mixture_of_other_formulas": [{"formula": "Sr2Pd3", "space_group": "Cmce", "share_of_atoms": 0.357, "formation_energy_eV_per_atom": -0.644, "structure_is_from": "OQMD"}, {"formula": "Sr2Pd2Ga", "space_group": "Fdd2", "share_of_atoms": 0.357, "formation_energy_eV_per_atom": -0.71, "structure_is_by_analogy": true}, {"formula": "SrPd3Ga2", "space_group": "P6/mmm", "share_of_atoms": 0.286, "formation_energy_eV_per_atom": -0.812, "structure_is_from": "OQMD"}], "energy_above_that_mixture_meV_per_atom": 54}, "repeats": [{"of": "relaxation and ground state", "report": ["VASP relaxed Sr₂Pd₃Ga again in r²SCAN, from our DFT code's structure but with its own starting spins, with VASP's own PAW files and energies of the elements. Our DFT code's values are in brackets.", "It has space group P6_3/mmc, with a = 5.747 Å (5.755 Å), c = 8.603 Å (8.583 Å).", "Formation energy: −0.663 eV per atom (−0.662).", "Volume: 20.50 Å³ per atom (20.51).", "Gap: 0.00 eV (0.00)."], "run_times": {"this_calculation": ["The learned potential PET-OMat, finite-difference Hessian to precondition DFT's relaxation (12 atoms): 11 s on 4 vCPUs (AMD EPYC)."]}}], "notes_on_the_results": {"notes": ["No lower state came from starting with parallel spins."]}, "run_times": {"relaxation_and_ground_state": ["The learned potential PET-MAD, first guess at the structure, which DFT may not use (12 atoms): 15 s on 4 vCPUs (AMD EPYC).", "Our DFT code, r²SCAN single point, 5 runs (12 atoms): from 9 s (144 k-points, light settings) to 21 s (486 k-points) on 4 vCPUs (AMD EPYC), summing to 68 s.", "Our DFT code, r²SCAN relaxation, 2 runs (12 atoms): 9 s (245 k-points, 5 steps) and 13 s (486 k-points, 4 steps) on 16 vCPUs (AMD EPYC).", "Our DFT code, r²SCAN single point with band energies (12 atoms, 245 k-points, bands at 95 k-points): 11 s on 16 vCPUs (AMD EPYC).", "Together these used 14 vCPU-minutes."]}}